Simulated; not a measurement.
{"formula": "TlIn2WF8", "space_group": "C2/m", "property": "refractive index and optical absorption", "method": {"name": "r²SCAN+U by independent particles, moved to HSE06's gap, without excitons, local fields, phonons or spin–orbit coupling", "program": "dft", "known_error": "We have no test on magnets, and in our tests on 54 other crystals with direct gaps over 1.2 eV, it missed the refractive index measured below the gap by 3% on average."}, "notes": ["Spin–orbit coupling, which is left out, may change the gap and this spectrum.", "The onsets share the error of HSE06's gap. In our one test on a magnet of a 4d or 5d metal HSE06's gap was about 2 eV wider than the measured one, and in 44 magnetic insulators of 3d metals it missed by 0.7 eV on average.", "The remaining notes are on the crystal's structure and ground state.", "The gap in r²SCAN+U may be too narrow, but a U on Mo or W can also open a gap in a crystal that is really a metal.", "The magnetic orders were compared without spin–orbit coupling, which is strong on W, and can change which is lowest.", "r²SCAN+U can choose the wrong magnetic order, or give one to a crystal that really has none."], "caution": "Some of these results are doubtful; see the notes after them.", "structure": {"cell": {"a": 7.982, "b": 7.874, "c": 6.98, "beta": 99.96}, "sites": [["Tl", "2a", 0, 0, 0], ["In", "4i", 0.49, 0, 0.7336], ["W", "2c", 0, 0, 0.5], ["F", "4g", 0, 0.3432, 0], ["F", "4i", 0.2109, 0, 0.7146], ["F", "8j", 0.104, 0.1753, 0.3621]], "relaxed_in": "r²SCAN+U (U = 3 eV on W)", "starting_structure": "a calculated one from the Alexandria database"}, "values": {"refractive_index_at_long_wavelengths": 2.41, "electronic_permittivity": 6.48, "refractive_index_at_589_nm": 1.47, "refractive_index_at_589_nm_by_polarisation": {"at 7° from c": 0.68, "along b": 1.81, "nearly perpendicular to the bc plane": 1.91}, "birefringence_at_long_wavelengths": 1.793, "birefringence_at_589_nm": 1.225, "abbe_number": null, "onset_of_direct_absorption_at_1_per_μm_eV": 1.01, "onset_above_band_gap_eV": 0.12, "onset_of_direct_absorption_at_10_per_μm_eV": 1.01, "direct_absorption_at_589_nm_per_μm": 5.7, "efficiency_of_an_ideal_solar_cell_0.5_μm_thick_by_direct_absorption_percent": 20.2}, "ground_state": {"method": "r²SCAN+U", "program": "dft", "energy_above_hull_meV_per_atom": 184, "magnetic_order": "antiferromagnetic"}, "notes_on_the_results": {"notes": ["Every transition is moved up by 0.36 eV, which makes the least direct gap 1.01 eV, as in HSE06. The band gap in HSE06 is 0.89 eV, and without phonons nothing is absorbed between the two.", "The transition across r²SCAN+U's least direct gap is allowed: its Kane energy 2|p|²/m is 1.13 eV, as a mean over polarisations.", "The polarisations' onsets lie close together: their spread, from where one reaches 1 per μm to where all do, is 0.03 eV.", "Up to 8 eV, the mean ε₂, smoothed by 0.1 eV, has 6 peaks, of which the lowest in energy and the most prominent are 17 at 1.1 eV, 2.5 at 2.9 eV, 1.6 at 3.8 eV and 2.7 at 7.0 eV.", "Light of 589 nm lies above the direct gap, so the index there is the real part of a complex one, which we haven't tested and which can change fast with the wavelength. The mean index rises by 0.3239 from 656 to 486 nm, for an Abbe number of 1.4, which doesn't count, since the crystal absorbs at or near those wavelengths.", "The mean indices, the absorption, its onsets and the efficiency are from n and k averaged over the three principal polarisations, whose permittivities are the eigenvalues of the complex tensor. The electronic permittivity is the mean of those eigenvalues in the static limit, and so needn't be the mean index squared. At 589 nm the three polarisations have indices of 0.69, 1.81 and 1.90, and coefficients 4πk/λ of 14, 0.14 and 2.6 per μm. Where the polarisations differ much, a real film or powder can be far from their mean, depending on its grains' size and orientation. Strong transitions at lower photon energies push at least one polarisation's ε₁ near or below zero there. Local fields and those transitions' lifetimes would move and weaken that resonance, so the values at this wavelength are only rough.", "Sunlight (AM1.5G) offers 52.1 mA/cm² above the band gap of 0.89 eV, of which a film 500 nm thick on a mirror, with no reflection at its front, absorbs 37.2 by direct transitions. With only the radiative loss of a perfect absorber with that gap, a film's efficiency would be 20.2%.", "At photon energies where a polarisation has a negative ε₁ and an ε₂ under 0.05, it reflects light and hardly absorbs it, so its k counts as zero in the absorption, the onsets and the efficiency. That holds for a uniform film, and for these smeared lines, which have no far tails. Lines with tails could absorb much of that light, and so could a film of very fine grains, unless all three ε₁ are negative. Counting that k would raise the efficiency from 20.2 to 23.3%. Part of the solar current comes from photon energies at which a polarisation has a negative ε₁, and a flat face would reflect over 90% of its light. Leaving those k out would lower the efficiency from 20.2 to 17.6%.", "A first run for the transitions at the least direct gap, which isn't listed, settled in another electronic state. It was repeated from the ground state's saved density, and its time includes finding that density again. That density is from an SCF without the optical output, with a smearing of 0.05 eV, starting moments of up to 0.92 μB (the ground state's reach 0.92) and the setting algorithm: direct_min, after 3 other starts had missed the state. The listed iterations are the optical run's alone. In a magnet one shift for all transitions is crude, and those within an ion's own shell, which colour many such crystals, are missing. With Tl, spin–orbit coupling could lower the edge by anything from almost nothing to about 1.2 eV, and no value from this spectrum is corrected for that.", "The remaining notes are on the crystal's structure and ground state.", "The crystal's relaxation began in space group P-1 with 12 atoms in the primitive cell, and ended within 0.03 Å of the higher symmetry of space group C2/m.", "The lowest calculated mixture of competing phases rests on the fitted energy of W, with which that metal's compounds are usually off by 0.1 eV for each of its atoms, and seldom by over 0.3. Alloys and other metal-rich compounds of W are left out in r²SCAN+U, and one of them might lower the mixture."]}, "run_times": {"this_property": ["HSE06 single point with band energies, 2 runs (24 atoms, 3×3×3 k-mesh, bands at 10 k-points, spin-polarised): 1.7 to 2.0 min each on 32 vCPUs (Intel Xeon).", "PBEsol+U single point, 2 runs (24 atoms, 8 k-points, spin-polarised): 11 to 16 s each on 4 vCPUs (Intel Xeon).", "PBEsol+U search for the lowest filling of the orbitals (24 atoms, 8 k-points, spin-polarised, light settings): 2.9 min on 4 vCPUs (Intel Xeon).", "r²SCAN+U single point with independent-particle optics (24 atoms, 100 k-points, 205 bands, k·p interpolation between the k-points, spin-polarised): 3.5 min on 16 vCPUs (Intel Xeon).", "r²SCAN+U single point with independent-particle optics (24 atoms, 100 k-points, 1 k-point for the optics, 43 empty bands, spin-polarised): 12 min on 16 vCPUs (Intel Xeon).", "Together these used 6.2 vCPU-hours."]}}